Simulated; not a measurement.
{"formula": "Nb5Pd4P4", "space_group": "I4/m", "property": "surface energy and work function", "of": {"face": "(1 0 0)", "termination": "P, with Nb at 0.58 Å and NbPd at 1.30 Å beneath it as cut"}, "method": {"name": "r²SCAN on a slab", "program": "dft", "known_error": "In our r²SCAN tests, work functions were 0.2 eV too low on average and up to 0.7 (37 faces of 16 crystals), and five elements' mean surface energies within 21% of measurement; compounds' are untested."}, "notes": ["The surface stress is rough: in our test on one face of a metal, it went from 0.8 to 1.9 N/m with the mesh and the thickness.", "The cut parts a slightly buckled plane of atoms, and a face that ends in the whole plane can have very different values.", "The cut breaks 21.3 Nb–Pd (2.89 to 3.05 Å), 16.0 Pd–P (2.36 to 2.47 Å), 10.6 Nb–Nb (3.46 Å) and 10.6 Nb–P (2.97 Å) bonds per nm², for the two new faces together.", "The slab is bare and stoichiometric. A learned potential (PET-OMat) chose its cut and starting positions, from which r²SCAN relaxed it. A reconstruction may have been missed, and no other thickness was tried."], "structure": {"cell": {"a": 10.383, "c": 3.623}, "sites": [["Nb", "2a", 0, 0, 0], ["Nb", "8h", 0.3125, 0.3778, 0], ["Pd", "8h", 0.1155, 0.5955, 0], ["P", "8h", 0.0594, 0.2437, 0]], "relaxed_in": "r²SCAN", "starting_structure": "a measured one from the Crystallography Open Database", "slab": {"atoms": 26, "thickness_A": 10.4, "surface_cell": {"a": 3.62, "b": 10.38, "gamma": 90.0}}}, "values": {"surface_energy_J_per_m2": 1.73, "work_function_eV": 4.34, "tensile_surface_stress_averaged_over_directions_N_per_m": 2.2, "outer_atoms_move_out_from_slab_middle_A": {"P": -0.07}}, "ground_state": {"method": "r²SCAN", "program": "dft", "energy_above_hull_meV_per_atom": 18, "magnetic_order": "none"}, "run_times": {"this_property": ["The learned potential PET-OMat, first guess at the structure, which DFT may not use (13 atoms): 9 s on 4 vCPUs (AMD EPYC).", "The learned potential PET-OMat, screening and relaxations of candidate slabs, 3 runs (at most 112 atoms): from 47 s (1 face) to 2.6 min (14 faces) on 16 vCPUs, summing to 4.5 min.", "r²SCAN relaxation in a fixed cell, 2 runs (26 atoms, cell with vacuum, 6 steps): 2.6 min (40 k-points) and 4.0 min (50 k-points) on 4 vCPUs (Intel Xeon 6975P-C).", "r²SCAN relaxation in a fixed cell (52 atoms, 30 k-points, cell with vacuum, 5 steps): 1.9 min on 16 vCPUs (AMD EPYC).", "r²SCAN single point, 5 runs: from 42 s (13 atoms, 1,296 k-points) to 5.9 min (52 atoms, 60 k-points, cell with vacuum) on 4 vCPUs, summing to 17 min.", "r²SCAN single point, 2 runs (26 atoms): 3 s (90 k-points, cell with vacuum) and 5 s (540 k-points) on one H100 GPU.", "r²SCAN relaxation in a fixed cell, 2 runs (cell with vacuum): 38 s (26 atoms, 50 k-points, 5 steps) and 93 s (78 atoms, 16 k-points, 8 steps) on 16 vCPUs (AMD EPYC).", "r²SCAN single point, 2 runs (cell with vacuum): 56 s (26 atoms, 120 k-points) and 87 s (78 atoms, 36 k-points) on 16 vCPUs (AMD EPYC).", "Together these used 4.5 vCPU-hours and 9 s of an H100.", "These runs were for 5 cuts of its faces together."]}}